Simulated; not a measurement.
{"step": "Mo(N(CH3)2)2* + H* → Mo(N(CH3)2)* + HN(CH3)2*", "face": "Mo₅Si₃(110)", "about": "Part of a network of reactions for the thermal atomic layer deposition of Mo5Si3 on itself. The slab was cut from the crystal at rev-vdW-DF2's lattice (a = 9.661, c = 4.905 Å), and is 6.8 Å thick, with its lowest 39% of atoms held and Si outermost. In rev-vdW-DF2 it had the lowest surface energy of 18 endings of 3 low-index faces that aren't polar, each in its smallest cell, at chemical potentials midway between those of the film's equilibria with its two neighbouring solids. In rev-vdW-DF2's tests of this slab with Cl, CO and an adatom, a finer k-mesh than the energies' moved an energy of adsorption by up to 0.01 eV (0.7%), a wider cell (where the site was the same) by 0.010 eV (0.5%), and more held layers by 0.11 eV (5.8%), where the percentages are of those energies' mean size.", "method": "Plane-wave PAW DFT in our DFT code. rev-vdW-DF2 made the structures and vibrations, from starts that learned potentials proposed, and r²SCAN+rVV10, optB88-vdW and RPBE are single points on those structures. optB88-vdW is close kin to rev-vdW-DF2, so their agreement shows little, and RPBE has no dispersion, so it binds large fragments too weakly. A star marks what is adsorbed. Each fragment is alone in its cell on a clean face, where a film that grows is crowded and rough. Energies are electronic, with no zero-point energy unless they say so. The slab is Mo30Si24, with its lowest 21 atoms held, in a cell of 1.01 nm² by 25 Å, with a dipole correction. Its k-mesh is 2×2 shifted for structures and 3×3 for energies, which are extrapolated from a Gaussian smearing of 0.2 eV. Each energy had a search for lower electronic states. rev-vdW-DF2's also tested for a magnet, and the other methods have spin only where it found one. Wavenumbers are with the slab held still, so by the reduced mass the stretch of a bond to one of its atoms is too low, by up to about half where that atom is much the lighter. Reactants and products are each at their lowest found, and apart, from runs that aren't among those timed here. Atoms count as bonded within 1.22 times the sum of their covalent radii plus 0.1 Å, and hollows of different stacking aren't told apart.", "search": "The learned potential PET-MAD began 18 scans and 40 guesses with the bonds half made, and refined the lowest, which it also tried at 24 other places. Another learned potential climbed from 32 copies of the lowest tops. DFT tried 2 of the lowest paths, and a lower one may exist. Moves between sites and conformers are taken to be faster than the step. One calculator jumped between all these structures, which is the likely cause of any warning on its trajectory's energy.", "known_errors": ["Against 15 barriers of small molecules on Ru, Rh, Ir and NiAl, derived from measurements (three are those of functionals that match molecular beams, one of them RPBE), the mean absolute error was 0.41 eV (46% of the mean size) in rev-vdW-DF2, 0.50 (55%) in r²SCAN+rVV10, 0.35 (39%) in optB88-vdW and 0.16 (18%) in RPBE. On average rev-vdW-DF2 put the 7 from the gas 0.56 eV (77%) too low, the 5 splittings on the surface 0.29 eV (31%) too low and the 3 recombinations 0.28 eV (22%) too high. In rev-vdW-DF2, 29 differences between them of over 0.2 eV (0.87 on average) were 58% off, and 86% had the right sign. So rev-vdW-DF2 missed our pass mark (0.2 eV and 25%, with differences under 50% off and 85% right in sign). RPBE met it. Trends between faces are barely tested. No measured case had a halogen, a precursor or a large ligand, or was on Mo or a silicide.", "In all 26 whole reactions that were checked against tabulated enthalpies (of metal halides, carbonyls and RuO₄), all four methods put the way from the gaseous precursor to the film too far uphill, by a mean 1.6 to 1.9 eV a molecule (47% to 57% of the mean size). Their spread doesn't show this error, and how it's shared among the steps is unknown.", "A random 162 steps were searched again on PET-MAD alone, about three times as hard and from another seed. In rev-vdW-DF2 its top was over 0.1 eV lower (about 14% of a typical barrier) in 24, and that much higher in 11. Only 10 of the lower ones were converged saddles that lead to the products, and those were at most 0.5 eV lower.", "As a test of the program alone, VASP made r²SCAN+rVV10 single points on the same structures for 1099 steps of smaller fragments without spin. Its barriers differed from our DFT code's by a mean 0.004 eV (0.6% of their mean size), and by at most 0.03."], "outcome": "The top is a saddle that was converged on DFT's forces, with a negative curvature along its mode. DFT relaxations from its two sides gave the structures before and after it. Those could stop at 0.05 eV/Å, so either may be a shelf and no true minimum. It's the highest point of a path of several stages, not all of which DFT followed.", "top_above_the_reactants_eV": {"rev-vdW-DF2": 1.07, "r²SCAN+rVV10": 1.17, "optB88-vdW": 1.05, "RPBE": 0.9, "range": "0.27 eV, 26% of their mean size (0.12 eV without RPBE)"}, "reaction_energy_eV": {"rev-vdW-DF2": 0.32, "r²SCAN+rVV10": 0.32, "optB88-vdW": 0.29, "RPBE": -0.14, "range": "0.46 eV, 172% of their mean size (0.03 eV without RPBE)", "signs": "differ, but only by RPBE's"}, "rates": {"about": "By transition-state theory, at kT/h over the highest in free energy of the top and the two sides, with no tunnelling, diffusion or count of equivalent paths. Where two fragments meet, a constant is per site, and is to be multiplied by both coverages. The adsorbate's atoms vibrate harmonically on a rigid slab, with imaginary modes and those under 50 cm⁻¹ raised to that, which understates the entropy of what is loosely bound.", "°C": [200, 300, 400], "forward": {"rev-vdW-DF2_zero_point_change_to_the_top_eV": -0.05, "rev-vdW-DF2_prefactor_over_the_top_at_300_°C_per_s": "2.4e+13", "log10_rate_constant_per_s": {"rev-vdW-DF2": [2.5, 4.5, 5.9], "r²SCAN+rVV10": [1.4, 3.6, 5.1], "optB88-vdW": [2.7, 4.6, 6.0], "RPBE": [4.2, 5.9, 7.1], "range": [2.8, 2.3, 2.0], "range_without_RPBE": [1.3, 1.0, 0.9]}}, "backward": {"rev-vdW-DF2_zero_point_change_to_the_top_eV": -0.22, "rev-vdW-DF2_prefactor_over_the_top_at_300_°C_per_s": "2.1e+12", "log10_rate_constant_per_s": {"rev-vdW-DF2": [6.6, 7.7, 8.4], "r²SCAN+rVV10": [5.6, 6.8, 7.7], "optB88-vdW": [6.5, 7.6, 8.3], "RPBE": [3.5, 5.1, 6.2], "range": [3.1, 2.6, 2.2], "range_without_RPBE": [1.0, 0.9, 0.7]}}}, "in_rev-vdW-DF2": {"apart": {"Mo(N(CH3)2)2*": "Mo to 3 Mo and 3 Si; H to 1 Mo; N to 1 Mo", "H*": "H to 2 Mo", "Mo(N(CH3)2)*": "Mo to 3 Mo and 3 Si", "HN(CH3)2*": "N to 1 Mo"}, "along_the_path": {"before": {"eV_against_the_top_on_the_structures_mesh": -0.58, "parting_Mo1–N15_Å": 1.98, "forming_N15–H20_Å": 2.61, "bonded": "Mo to 3 Mo and 3 Si; H to 2 Mo"}, "top": {"eV_against_the_top_on_the_structures_mesh": 0.0, "parting_Mo1–N15_Å": 2.13, "forming_N15–H20_Å": 1.5, "bonded": "Mo to 3 Mo and 3 Si; H to 1 Mo"}, "after": {"eV_against_the_top_on_the_structures_mesh": -0.75, "parting_Mo1–N15_Å": 2.3, "forming_N15–H20_Å": 1.04, "bonded": "Mo to 3 Mo and 3 Si"}}, "at_the_top": {"bonds_to_the_slab_Å": {"Mo1–Si(s)": [2.46, 2.49, 2.53], "Mo1–Mo(s)": [3.09, 3.19, 3.32], "H20–Mo(s)": [1.99]}, "own_bonds_Å": {"Mo1–N6": 1.95, "C2–N6": 1.45, "N6–C7": 1.46, "Mo1–N15": 2.13, "C11–N15": 1.47, "N15–C16": 1.46}, "bader_charge_e": 0.17, "bader_charges_e": {"Mo1": 0.9, "C2": 0.33, "N6": -1.04, "C7": 0.32, "C11": 0.3, "N15": -1.0, "C16": 0.32}, "work_function_eV": {"clean": 4.92, "with_it": 3.72}, "d_band_centre_of_the_bonded_atoms_when_clean_eV": -0.35, "largest_move_of_a_slab_atom_Å": 0.13, "wavenumbers_cm-1": "1190i 60 69 79 94 94 131 150 154 168 207 213 218 221 241 261 278 309 350 382 488 544 870 885 930 1014 1019 1040 1051 1091 1093 1123 1136 1190 1217 1220 1371 1373 1394 1397 1406 1412 1417 1420 1427 1430 1437 1439 2855 2872 2876 2880 2922 2925 2927 2939 2975 3000 3006 3008", "structure_Å": "Mo1 0.00 0.00 1.02; C2 1.85 -0.28 3.34; H3 1.84 0.81 3.19; H4 2.86 -0.66 3.09; H5 1.65 -0.49 4.41; N6 0.85 -0.93 2.51; C7 0.75 -2.36 2.78; H8 1.71 -2.86 2.55; H9 0.52 -2.53 3.85; H10 -0.03 -2.82 2.16; C11 -2.48 -0.73 2.47; H12 -2.35 -1.59 1.79; H13 -1.99 -0.97 3.43; H14 -3.56 -0.60 2.64; N15 -1.89 0.48 1.89; C16 -2.11 1.61 2.79; H17 -1.57 1.46 3.74; H18 -1.75 2.54 2.33; H19 -3.19 1.72 3.02; H20 -2.73 0.62 0.65; Mo(s) 0.49 0.79 -2.03; Si(s) -1.11 -1.05 -0.91; Mo(s) 1.58 -1.71 -1.01; Mo(s) -2.12 1.61 -0.97; Si(s) 2.15 0.75 0.01; Si(s) 0.32 2.34 0.10"}}, "run_times": ["a search for a fragment's poses with the learned potential PET-MAD (73 atoms): 565 s on 16 vCPUs (Intel Xeon).", "a search for a step's saddles with the learned potential PET-MAD (74 atoms): 1,595 s on 16 vCPUs (AMD EPYC).", "rev-vdW-DF2 search for a saddle and its ends in our DFT code, with the learned potential PET-MAD choosing the steps (74 atoms): 766 s on 16 vCPUs (Intel Xeon).", "rev-vdW-DF2 relaxation of a slab in our DFT code (54 atoms): 20 s on 16 vCPUs (AMD EPYC).", "rev-vdW-DF2 single point on a slab in our DFT code, with a search for lower electronic states, 3 runs (54 to 74 atoms): 17 to 467 s each on 16 vCPUs (AMD EPYC, Intel Xeon).", "r²SCAN+rVV10 single point on a slab in our DFT code, with a search for lower electronic states, 2 runs (54 to 74 atoms): 51 to 319 s each on 16 vCPUs (AMD EPYC, Intel Xeon).", "optB88-vdW single point on a slab in our DFT code, with a search for lower electronic states, 2 runs (54 to 74 atoms): 41 to 52 s each on 16 vCPUs (AMD EPYC, Intel Xeon).", "RPBE single point on a slab in our DFT code, with a search for lower electronic states, 2 runs (54 to 74 atoms): 39 to 41 s each on 16 vCPUs (AMD EPYC, Intel Xeon).", "searches for saddles and their ends with a learned potential, and not DFT (74 atoms): 16 s on one shared H100.", "rev-vdW-DF2 force constants of an adsorbate by finite differences in our DFT code, 4 runs (74 atoms): 303 to 773 s each on 16 vCPUs (AMD EPYC)."]}